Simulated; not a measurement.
{"title": "B in place of Ge, by its depth in Ge(111)-2×2 with adatoms", "sort": "surface segregation", "process": "epitaxy on Ge from the vapour, or its doping, pretreatment or contamination", "equation": "B (deep) + Ge (shallow) → B (shallow) + Ge (deep)", "surface": "Ge(111)-2×2 with adatoms: one adatom over a second-layer atom (the T4 site) and one rest atom in each 2×2 unit, as a model of the clean face's larger reconstruction. It is clean.", "series": [{"series": "surface segregation, as the crystal changes (dopant: B; face: (111)-2×2 with adatoms; cover: none)", "what_changes": "the crystal", "here": "Ge"}, {"series": "surface segregation, as the face changes (dopant: B; crystal: Ge; cover: none)", "what_changes": "the face", "here": "(111)-2×2 with adatoms"}, {"series": "surface segregation, as the dopant changes (crystal: Ge; face: (111)-2×2 with adatoms; cover: none)", "what_changes": "the dopant", "here": "B"}], "method": {"slab": "The slab has 10 atomic layers, and was built at the bulk's r²SCAN+rVV10 lattice constants. Its lowest two layers are held, as is the underside's ending of H. The top's reconstruction and cover were chosen, and weren't tested against others. The dopant was relaxed from the lattice's sites. No other form, such as an interstitial, was searched for. For this record DFT relaxed all but the 36 held atoms of the slab's 135 (BGe₁₂₂H₁₂), in a periodic cell of 13.86 by 13.86 Å at 60° (1.66 nm²) that is 30 Å high.", "dft": "Plane-wave PAW DFT in our DFT code, with a cutoff of 510 eV (around which the plane waves fade out), a 2×2 mesh of k-points shifted from Γ by 0.5 and 0.5 of a step, Gaussian smearing of 0.02 eV and a dipole correction. Structures were converged on r²SCAN+rVV10's own forces, to 0.03 eV/Å unless a doubt says otherwise, by our optimiser, in which a learned potential only chooses the next point. Each energy is then a single point with a search for lower electronic states, magnetic ones included. The values in HSE06-D3(BJ), rev-vdW-DF2 and RPBE are such single points on r²SCAN+rVV10's structures, and not those methods' own minima or saddles. RPBE has no dispersion term, so can put a state that dispersion binds, as it does a large adsorbed molecule, far too high.", "search": "Each slab was relaxed by DFT from the built lattice, with no search for rebuilt forms, so a lower form may exist.", "warnings": "The optimiser's points go through the program's interface for dynamics, which can warn of a trajectory's energy whenever the search jumps to an unrelated structure. A real change of electronic state at a given structure shows against its single point, and is then listed as a doubt."}, "known_errors": ["This sort of step missed our check against measurements. Against 6 measured segregation enthalpies on Si(001) and Ge(001), r²SCAN+rVV10 was off by 0.29 eV on average (53% of their mean size), and too low in 4. On the same structures the error was 0.30 eV (53%) in HSE06-D3(BJ), 0.26 eV (47%) in rev-vdW-DF2, 0.28 eV (51%) in RPBE. Of 9 differences over 0.3 eV between those cases, r²SCAN+rVV10 had the right sign in 8, and was off by 0.39 eV (72%) on average. The references are all one laboratory's, from growth that may not have reached equilibrium, and no compound was checked.", "On our structures, mostly of non-metals, VASP's single points repeated 133 of r²SCAN+rVV10's barriers to 0.008 eV on average (1% of their mean size), and 159 reaction energies to 0.012 eV (1%). A finer k-mesh moved such values by under 0.01 eV on average (under 1%), and by 0.17 eV at most.", "Segregation energies can depend more on the k-mesh than that average, where the dopant gives a carrier. A dopant can also give its carrier to the surface's own states, and its energy then needn't have levelled off by the deep reference's layer.", "Energies are electronic ones, extrapolated to no smearing, with no zero-point, thermal or entropy terms and no spin–orbit coupling. They hold for this slab and coverage, and the slab's size wasn't varied for this case."], "values": [{"quantity": "segregation energy to an adatom's place", "definition": "The neutral slab's energy with the B atom there, less that with it in the sixth atomic layer, so it's negative where the shallower site is favoured. There is one B atom to 166 Å² of the face, so neither state is the dilute bulk's. Where a layer has several such sites, the lowest counts.", "eV": {"r²SCAN+rVV10": 1.22, "HSE06-D3(BJ)": 1.21, "rev-vdW-DF2": 1.38, "RPBE": 1.29}, "agreement": "The slab's 3 methods with dispersion agree on the sign, and span 0.17 eV, or 14% of r²SCAN+rVV10's value. RPBE, without dispersion, has the same sign as r²SCAN+rVV10."}, {"quantity": "segregation energy to the top atomic layer (a site that bears an adatom)", "definition": "As for the value before, at this site.", "eV": {"r²SCAN+rVV10": 0.78, "HSE06-D3(BJ)": 0.6, "rev-vdW-DF2": 1.09, "RPBE": 1.02}, "agreement": "The slab's 3 methods with dispersion agree on the sign, and span 0.49 eV, or 63% of r²SCAN+rVV10's value. RPBE, without dispersion, has the same sign as r²SCAN+rVV10."}, {"quantity": "segregation energy to the top atomic layer (a threefold site)", "definition": "As for the value before, at this site.", "eV": {"r²SCAN+rVV10": 0.24, "HSE06-D3(BJ)": 0.18, "rev-vdW-DF2": 0.62, "RPBE": 0.56}, "agreement": "The slab's 3 methods with dispersion agree on the sign, and span 0.44 eV, or 183% of r²SCAN+rVV10's value. RPBE, without dispersion, has the same sign as r²SCAN+rVV10."}, {"quantity": "segregation energy to the second atomic layer", "definition": "As for the value before, at this site.", "eV": {"r²SCAN+rVV10": -0.22, "HSE06-D3(BJ)": -0.29, "rev-vdW-DF2": -0.03, "RPBE": -0.07}, "agreement": "The slab's 3 methods with dispersion agree on the sign, and span 0.26 eV, or 118% of r²SCAN+rVV10's value. RPBE, without dispersion, has the same sign as r²SCAN+rVV10."}, {"quantity": "segregation energy to the third atomic layer", "definition": "As for the value before, at this site.", "eV": {"r²SCAN+rVV10": -0.18, "HSE06-D3(BJ)": -0.18, "rev-vdW-DF2": -0.14, "RPBE": -0.2}, "agreement": "The slab's 3 methods with dispersion agree on the sign, and span 0.04 eV, or 22% of r²SCAN+rVV10's value. RPBE, without dispersion, has the same sign as r²SCAN+rVV10."}], "notes": ["In HSE06-D3(BJ) the total moment of 4 of the states doesn't fit the number of electrons, since levels are partly filled over the k-points. A state with a gap may lie lower in that method."], "states": {"about": "All of these are r²SCAN+rVV10's, unless a key names another method. An atom's number is its place in the cell, and a bonded neighbour is any atom within about 1.3 times the sum of the covalent radii, which at a saddle can be a mere contact. Bader's charges are left out where their basins were doubtful, and on a slab with covalent bonds between like atoms, where their signs can mislead. Löwdin's are on another scale, and are too positive by the electrons that their orbitals miss, as their mean shows. Atoms' moments are Hirshfeld's. A slab's gap and edges are those of the whole thin slab at its k-points, surface states and underside included, so they aren't the material's own. Those points omit Γ, so they can overstate even the slab's gap, and serve only to compare states. The dipole is the whole cell's, and is positive where its positive end is on top.", "each": [{"state": "B in an adatom's place", "formula": "BGe₁₂₂H₁₂", "forms_relaxed_by_dft": 1, "bonded_neighbours_Å": {"B134": "Ge6 2.14, Ge2 2.16, Ge4 2.16, Ge16 2.16"}, "loewdin_charges_e": {"B134": -0.38, "mean of all atoms": 0.03}, "gap_eV": {"r²SCAN+rVV10": 0.0, "HSE06-D3(BJ)": 0.0}, "dipole_e_Å": -0.42, "positions_Å": "Ge2 9.36 0.23 21.47; Ge4 12.44 2.01 21.47; Ge6 9.38 3.76 21.47; Ge16 10.42 1.95 19.99; B134 10.39 2.00 22.15"}, {"state": "B in the top atomic layer (a site that bears an adatom)", "formula": "BGe₁₂₂H₁₂", "forms_relaxed_by_dft": 1, "bonded_neighbours_Å": {"B6": "Ge16 2.11, Ge17 2.14, Ge20 2.15, Ge134 2.33"}, "loewdin_charges_e": {"B6": -0.52, "mean of all atoms": 0.03}, "moments_muB": {"cell": 1.0, "Ge3": 0.55}, "gap_eV": {"r²SCAN+rVV10": 0.52, "HSE06-D3(BJ)": 0.81}, "band_edges_from_the_vacuum_eV": {"r²SCAN+rVV10": {"highest_filled": -4.79, "lowest_empty": -4.27}, "HSE06-D3(BJ)": {"highest_filled": -4.85, "lowest_empty": -4.05}}, "dipole_e_Å": -0.25, "positions_Å": "B6 9.35 3.87 21.11; Ge16 10.25 2.25 20.10; Ge17 7.24 3.98 20.77; Ge20 10.42 5.70 20.81; Ge134 10.23 2.33 22.62"}, {"state": "B in the top atomic layer (a threefold site)", "formula": "BGe₁₂₂H₁₂", "forms_relaxed_by_dft": 1, "bonded_neighbours_Å": {"B3": "Ge14 2.05, Ge15 2.05, Ge17 2.05"}, "loewdin_charges_e": {"B3": -0.5, "mean of all atoms": 0.03}, "moments_muB": {"cell": 1.0, "B3": 0.36}, "gap_eV": {"r²SCAN+rVV10": 0.25, "HSE06-D3(BJ)": 0.36}, "band_edges_from_the_vacuum_eV": {"r²SCAN+rVV10": {"highest_filled": -4.45, "lowest_empty": -4.2}, "HSE06-D3(BJ)": {"highest_filled": -4.37, "lowest_empty": -4.01}}, "dipole_e_Å": -0.23, "positions_Å": "B3 5.77 2.00 20.96; Ge14 6.79 0.24 20.75; Ge15 3.73 2.01 20.75; Ge17 6.79 3.77 20.75"}, {"state": "B in the second atomic layer", "formula": "BGe₁₂₂H₁₂", "forms_relaxed_by_dft": 2, "bonded_neighbours_Å": {"B16": "Ge28 2.05, Ge4 2.17, Ge2 2.17, Ge6 2.20, Ge134 2.33"}, "loewdin_charges_e": {"B16": -0.59, "mean of all atoms": 0.03}, "gap_eV": {"r²SCAN+rVV10": 0.0, "HSE06-D3(BJ)": 0.0}, "dipole_e_Å": -0.34, "positions_Å": "Ge2 9.38 0.25 21.07; Ge4 12.42 2.00 21.07; Ge6 9.38 3.75 21.08; B16 10.41 1.98 20.27; Ge28 10.39 2.01 18.22; Ge134 10.39 2.00 22.59"}, {"state": "B in the third atomic layer", "formula": "BGe₁₂₂H₁₂", "forms_relaxed_by_dft": 2, "bonded_neighbours_Å": {"B28": "Ge16 2.10, Ge40 2.12, Ge42 2.12, Ge38 2.14"}, "loewdin_charges_e": {"B28": -0.57, "mean of all atoms": 0.03}, "gap_eV": {"r²SCAN+rVV10": 0.0, "HSE06-D3(BJ)": 0.0}, "dipole_e_Å": -0.28, "positions_Å": "Ge16 10.40 1.99 19.92; B28 10.39 2.01 17.82; Ge38 11.43 0.21 17.36; Ge40 8.32 2.00 17.36; Ge42 11.43 3.80 17.36"}, {"state": "B in the sixth atomic layer", "formula": "BGe₁₂₂H₁₂", "forms_relaxed_by_dft": 2, "bonded_neighbours_Å": {"B63": "Ge75 2.12, Ge52 2.13, Ge49 2.13, Ge53 2.14"}, "loewdin_charges_e": {"B63": -0.59, "mean of all atoms": 0.03}, "gap_eV": {"r²SCAN+rVV10": 0.0, "HSE06-D3(BJ)": 0.0}, "dipole_e_Å": -0.19, "positions_Å": "Ge49 4.77 0.27 14.71; Ge52 7.77 2.00 14.71; Ge53 4.77 3.73 14.71; B63 5.78 2.00 13.95; Ge75 5.77 2.00 11.83"}]}, "run_times": ["r²SCAN+rVV10 relaxation in our DFT code, with the learned potential PET-MAD choosing the steps, 9 runs (135 atoms): 631 to 1,954 s each on 32 vCPUs (AMD EPYC, AMD EPYC 9755, Intel Xeon).", "r²SCAN+rVV10 single point in our DFT code, with a search for lower electronic states, 9 runs (135 atoms): 291 to 791 s each on 32 vCPUs (AMD EPYC 9755, Intel Xeon).", "rev-vdW-DF2 single point in our DFT code, with a search for lower electronic states, 6 runs (135 atoms): 188 to 1,219 s each on 32 vCPUs (AMD EPYC, Intel Xeon).", "RPBE single point in our DFT code, with a search for lower electronic states, 6 runs (135 atoms): 274 to 387 s each on 32 vCPUs (AMD EPYC 9755, Intel Xeon).", "HSE06-D3(BJ) single point in our DFT code, with a search for lower electronic states, 6 runs (135 atoms): 1,404 to 2,880 s each on 60 vCPUs (Intel Xeon)."]}